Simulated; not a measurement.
{"formula": "Mn2GaCr3Se8", "space_group": "R-3m", "property": "surface energy and band edges", "of": {"face": "(0 0 0 1)", "termination": "half a plane of Ga, with Mn at 0.79 Å beneath it as cut"}, "method": {"name": "r²SCAN on a slab, with HSE06 for the band edges that are marked so", "program": "dft"}, "notes": ["Those differ slightly, which adds to the error of any difference between the runs, and can by itself fail a check.", "The cut leaves half of one plane on each side, and a face that ends in a whole plane can have very different values.", "The cut breaks 6.1 Ga–Se (2.59 Å) and 4.0 Mn–Se (2.54 Å) bonds per nm², for the two new faces together.", "The slab is bare and stoichiometric. A learned potential (PET-OMat) chose its cut and starting positions, from which r²SCAN relaxed it, with its middle held.", "The remaining notes are on the crystal's structure and ground state.", "r²SCAN can choose the wrong magnetic order, or give one to a crystal that really has none."], "caution": "Some of these results are doubtful; see the notes after them.", "structure": {"cell": {"a": 7.552, "c": 18.51}, "sites": [["Mn", "6c", 0, 0, 0.3757], ["Ga", "3a", 0, 0, 0], ["Cr", "9d", 0.5, 0, 0.5], ["Se", "6c", 0, 0, 0.2387], ["Se", "18h", 0.1536, 0.8464, 0.0881]], "relaxed_in": "r²SCAN", "starting_structure": "a calculated one, made by putting other elements into a structure from the Materials Project or the Crystallography Open Database and relaxing it with the learned potential PET-OMat", "slab": {"atoms": 112, "thickness_A": 24.7, "surface_cell": {"a": 7.55, "b": 13.08, "gamma": 90.0}}}, "values": {"surface_energy_J_per_m2": null, "ionisation_energy_eV": null, "electron_affinity_eV": null}, "ground_state": {"method": "r²SCAN", "program": "dft", "energy_above_hull_meV_per_atom": 32, "magnetic_order": "antiferromagnetic"}, "notes_on_the_results": {"notes": ["The slab, or the cell that it's set against, may not have kept the crystal's state of spins and orbitals, since the slab has under a quarter of that cell's gap. So its figures are unreliable, and none is given as a value.", "The remaining notes are on the crystal's structure and ground state.", "Without a U, the gap in r²SCAN of a compound with moments on an open d shell can be several times too narrow."], "on_the_method": {"known_error": "None applies, since it gives no value."}}, "run_times": {"this_property": ["The learned potential PET-OMat, first guess at the structure, which DFT may not use (28 atoms): 10 s on 4 vCPUs (AMD EPYC).", "The learned potential PET-OMat, screening and relaxations of candidate slabs, 6 runs: from 9 s (at most 96 atoms) to 4.8 min (at most 96 atoms, 7 faces) on 16 vCPUs, summing to 16 min.", "r²SCAN relaxation in a fixed cell (56 atoms, 6 k-points, spin-polarised, cell with vacuum, 6 steps): 11 s on one H100 GPU.", "r²SCAN single point, 2 runs (spin-polarised): 6 s (56 atoms, 12 k-points, cell with vacuum) and 8 s (28 atoms, 416 k-points) on one H100 GPU.", "r²SCAN single point, 2 runs (spin-polarised): 59 s (56 atoms, 36 k-points) and 2.0 min (28 atoms, 504 k-points) on 16 vCPUs (AMD EPYC).", "r²SCAN relaxation in a fixed cell, 5 runs (spin-polarised, cell with vacuum): from 2.6 min (84 atoms, 4 k-points, 7 steps) to 16 min (112 atoms, 3 k-points, 8 steps) on 16 vCPUs, summing to 41 min.", "r²SCAN relaxation in a fixed cell, 2 runs (10 k-points, spin-polarised, cell with vacuum): 19 min (112 atoms, 5 steps) and 25 min (168 atoms, 6 steps) on 32 vCPUs (Intel Xeon).", "r²SCAN single point, 5 runs (spin-polarised, cell with vacuum): from 8.9 min (168 atoms, 8 k-points) to 20 min (168 atoms, 24 k-points) on 32 vCPUs (Intel Xeon), summing to 69 min.", "r²SCAN single point, 9 runs (spin-polarised): from 23 s (28 atoms, 81 k-points) to 4.7 min (140 atoms, 9 k-points, cell with vacuum) on 16 vCPUs, summing to 22 min.", "HSE06 single point with band energies (28 atoms, 16 k-points, bands at 2 k-points, spin-polarised): 69 s on 32 vCPUs (AMD EPYC).", "PBEsol+U single point, 6 runs (28 atoms, 4 k-points, spin-polarised): 11 to 31 s each on 4 vCPUs, summing to 1.7 min.", "PBEsol+U search for the lowest filling of the orbitals (28 atoms, 4 k-points, spin-polarised, light settings): 7 s on 4 vCPUs (AMD EPYC 9R05).", "HSE06 single point with band energies (28 atoms, 16 k-points, bands at 2 k-points, spin-polarised): 3.0 min on 32 vCPUs (AMD EPYC).", "r²SCAN single point with band energies (28 atoms, 16 k-points, bands at 1 k-point, spin-polarised): 32 s on 4 vCPUs (Intel Xeon).", "r²SCAN single point with band energies, 2 runs (spin-polarised): 11 s (28 atoms, 32 k-points, bands at 1 k-point) and 20 min (140 atoms, 9 k-points, bands at 14 k-points, cell with vacuum) on 16 vCPUs (AMD EPYC).", "HSE06 single point (56 atoms, 6 k-points, spin-polarised, cell with vacuum): 47 min on 16 vCPUs (Intel Xeon).", "r²SCAN single point, out of memory, 2 runs (168 atoms, 24 k-points, spin-polarised, cell with vacuum): 11 to 14 s each on 16 vCPUs (AMD EPYC).", "Together these used 103 vCPU-hours and 26 s of an H100.", "These runs were for 6 cuts of its faces together."]}}